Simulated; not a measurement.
{"formula": "Rh2MnSb", "space_group": "I4/mmm", "property": "electric field gradients and quadrupole couplings", "method": {"name": "r²SCAN", "program": "dft", "known_error": "In our tests on 74 crystals, none a known magnet or with a U, 83 quadrupole couplings lay typically 10% from the measured ones, but small ones can be far off, and in four salts with nearly degenerate d orbitals Fe's Mössbauer splittings were mostly 1.6 to 3 times too large."}, "notes": ["The gradients are for atoms at rest. Vzz is the tensor's principal value of largest size. A coupling is the size of eQVzz/h, for the isotope's tabulated quadrupole moment Q (Stone, IAEA, INDC(NDS)-0833, 2021).", "Spin–orbit coupling is left out, which can move the gradients at and beside Sb. In our tests it moved some heavy elements' by next to nothing, and Bi's in Bi₂Se₃ by over half.", "The gradients are those of the magnetic state, whose order, uneven filling of the orbitals or slight distortion can give a site a gradient or an asymmetry that the structure's symmetry forbids. Where it makes a site's atoms differ, the largest is given. An NQR line leaves out the hyperfine field of that order, which would split it.", "The remaining notes are on the crystal's structure and ground state.", "r²SCAN can give a metal moments that are too large, or that the real one lacks, and can choose the wrong order."], "caution": "Some of these results are doubtful; see the notes after them.", "values": {"sites": {"Rh": {"Vzz_1e21_V_per_m2": 1.79, "asymmetry": 0.0}, "Mn": {"Vzz_1e21_V_per_m2": -2.21, "asymmetry": 0.0, "isotope": "55Mn", "quadrupole_coupling_size_MHz": 17.6, "highest_NQR_line_MHz": 5.29}, "Sb": {"Vzz_1e21_V_per_m2": -4.0, "asymmetry": 0.0, "Vzz_axis": "along c", "isotope": "121Sb", "quadrupole_coupling_size_MHz": 52.5, "highest_NQR_line_MHz": 15.8}}}, "structure": {"cell": {"a": 4.158, "c": 7.078}, "sites": [["Rh", "4d", 0, 0.5, 0.25], ["Mn", "2a", 0, 0, 0], ["Sb", "2b", 0, 0, 0.5]], "relaxed_in": "r²SCAN", "starting_structure": "a calculated one from the Materials Cloud three-dimensional crystals database, as copied in the data set Massive Atomic Diversity"}, "ground_state": {"method": "r²SCAN", "program": "dft", "energy_above_hull_meV_per_atom": 29, "magnetic_order": "ferromagnetic"}, "notes_on_the_results": {"notes": ["By Löwdin's projections, Sb's p orbital along the axis of Vzz holds 1.18 electrons, and the two across it 1.15 each on average. These counts move charge from anions to cations, so they compare only between sites with like neighbours, and to about 0.03 electron. In our tests an imbalance of under 0.2 electron followed the gradient poorly.", "At Rh and Mn, a coarser mesh of k-points may change the gradient by up to a quarter, or by 0.04 × 10²¹ V/m² where it is small."]}, "run_times": {"this_property": ["r²SCAN single point with electric field gradients, 2 runs (4 atoms, spin-polarised): 25 s (6,400 k-points) and 71 s (18,000 k-points) on 16 vCPUs (AMD EPYC).", "r²SCAN single point (4 atoms, 3,456 k-points, spin-polarised): 67 s on 4 vCPUs (AMD EPYC).", "Together these used 30 vCPU-minutes."]}}